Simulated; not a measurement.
{"title": "the first reaction of H₂O₂ near the Si–Si chain bond of (*Si)(*SiH)₂Si(OH), on Si(110), with one H on each top Si atom", "sort": "an etchant's first reaction at a bond", "process": "chemical etching, by neutral molecules or atoms in a vacuum, with no ions, light or solvent", "equation": "the surface + H₂O₂(g) → H₂O (near the surface, with no covalent bond to it) + O (on the site's own Si49 and its neighbour Si56), with the surface's Si49–Si56 (the named bond) parted", "notation": "A star marks an atom that is bound to the rest of the solid, a dot a dangling bond, and (g) one molecule or atom in the gas.", "surface": "Si(110), with one H on each top Si atom. On the reacting Si atom, OH took the place of H.", "molecules": ["H₂O₂, hydrogen peroxide"], "method": {"slab": "The slab was cut from the bulk crystal, with 5 atomic layers and an H-capped back. The lowest layer and its H are held. For this record DFT relaxed all but the 24 held atoms of the slab's 85 (Si₆₀H₂₄O), in a periodic cell of 11.53 by 10.87 Å at 90° (1.25 nm²) that is 27.5 Å high. The cell's sides and the held atoms' places were set beforehand, with our DFT code, another plane-wave PAW code.", "dft": "Plane-wave PAW DFT in VASP 6.6.1, with a cutoff of 500 eV, a 2×2 mesh of k-points shifted from Γ by 0.5 and 0.5 of a step, Gaussian smearing of 0.01 eV and a dipole correction. Each gas is one molecule in a box, at the same cutoff. The PAW datasets are VASP's H_GW, O_GW_new and Si, whose projectors are applied in real space on slabs. Structures were converged on r²SCAN+rVV10's own forces, to 0.03 eV/Å unless a doubt says otherwise, by our optimiser, in which a learned potential only chooses the next point. Each energy is then a single point from a fresh start, with its total moment held at a whole number. Where a closed shell on a slab had orbitals that polarise easily, or a narrow gap, a start with opposed moments was tried too, and a triplet if that won, if the gap was narrow or, in r²SCAN+rVV10, if one atom had filled and empty levels close together. A molecule with a small gap was tried at other total moments. Other methods began from r²SCAN+rVV10's moments, and on a slab kept an open shell's total. The lowest state is given, and that search can miss a lower one. The values in HSE06-D3(BJ), rev-vdW-DF2 and RPBE are such single points on r²SCAN+rVV10's structures, and not those methods' own minima or saddles. RPBE has no dispersion term, so can put a state that dispersion binds, as it does a large adsorbed molecule, far too high. Short launches in RPBE start each run, seed its spins, and print the charges of r²SCAN+rVV10's orbitals, which they then hold still. Their energies and forces, of which VASP can warn, aren't used. HSE06's exact exchange is on VASP's coarser grid (PRECFOCK = Fast), which by an estimate puts about 1% of such cases off by 0.02 to 0.05 eV, or over 10% of a small value.", "search": "Paths were searched with the potential PET-MAD (PET-MAD-S 1.6, learned from r²SCAN without spin), with D3(BJ) added. From 5 choices of reacting atoms it relaxed 112 poses with the bonds half made, tried to climb from 20 of them to saddles, and drove the bonds from 10 other starts, and found 19 paths, repeats included. The choices were of these sorts: end on; side on. 6 of the lowest paths were then tried in DFT. The record gives one that runs downhill from the gas if there is one, and otherwise the lowest, preferring those without side reactions. Each saddle has a negative curvature in DFT, and was followed down on both sides. A lower path, or another reaction altogether, may exist. Any barrier between the gas and the path's start wasn't searched for in DFT. Beside those counts, a second search from 40 new starts, with another learned potential, offered DFT no further path. Paths that begin after some other reaction were refused.", "clusters": "A value “on a cluster” is the slab's in HSE06-D3(BJ), plus the named method's less HSE06-D3(BJ)'s on H16O3Si6, which is cut from each structure around the reacting atoms, with H on its 10 cut bonds. A gas is its own cluster. Those runs are PySCF's, all-electron and scalar-relativistic (X2C), with density fitting and no counterpoise correction. The functionals are in x2c-TZVPPall with added diffuse functions, and the VV10 and rVV10 terms are evaluated on densities that were converged without them. CCSD(T) is on restricted Hartree–Fock orbitals in x2c-TZVPPall, with a frozen core, and without the empty natural orbitals that MP2 and HSE06 hardly fill. MP2 adds those orbitals and the step to x2c-QZVPPall with diffuse functions, without extrapolating. Whatever the cluster leaves out, such as most of a molecule's binding by dispersion, stays the hybrid's. As a test of the cut, the change from r²SCAN+rVV10 to HSE06-D3(BJ) in the reaction energy differs by 0.01 eV between cluster and slab, or 0% of that value. In six steps of deposition, ωB97M-V's values on a cluster lay a mean 0.07 eV (6%) from its values on the whole slab in our DFT code, mostly binding more, and 0.19 eV (25%) for one adsorption.", "zero_point_terms": "They are harmonic, from the vibrations of 12 atoms at and around the reacting bonds, with all the others held. DFT's are from central differences of 0.03 Å, which soften the turning of an X–H, so that a free H₂'s or HF's reads up to about 200i cm⁻¹. "}, "known_errors": ["Where 17 saddles from the same search were set against experiments, mostly for small molecules on silicon and metals, r²SCAN+rVV10's energy from the gas was off by 0.38 eV on average (70% of their mean size), and too low in 16. Against seven measured activation energies of eliminations from silanes, halodisilanes and germanes in the gas, r²SCAN+rVV10 with zero-point terms was off by 0.18 eV on average (8%), and missed our mark on the changes between like reactions (0.28 eV off, or about 100% of their mean size). On those molecules ωB97M-V (7%) and CCSD(T) (5%) met our marks. The highest step of one atom's removal didn't predict the measured activation energies of eight whole etches of Si and SiO₂, and missed our mark. Three of those, all by halogens or their atoms, had a stage for which no path to a stable product was found, and the other five were off by 0.8 eV on average (about 80%). These checks, and any counts of repeated searches, are from calculations in our DFT code, another code. The quickest 26 of 28 steps that were searched afresh in both codes had the same sort of outcome, though in one a search found only a part of the path. Their r²SCAN+rVV10 barriers and other energies differed by a mean 0.018 eV (under 2%), and by at most 0.05 eV but for two reaction energies (0.13 and 0.28 eV), whose searches probably found different products. The other 2 weren't compared.", "In a random 44 steps with a whole barrier, a harder search from another seed moved that by a mean 0.04 eV (3%), and lowered no highest saddle by over 0.05 eV, but in two it found only a barrier 0.3 or 0.5 eV (5 or 48%) higher. Of eight with a partial or stray path, it lowered one by 1.05 eV (75% of those barriers' mean). Of 11 with no barrier, it gave a saddle in one. ", "Energies are electronic ones, extrapolated to no smearing, with no zero-point, thermal or entropy terms and no spin–orbit coupling. They hold for this slab and coverage, and the slab's size wasn't varied for this case.", "Only this bond was searched, so the etchant may react more easily at another. "], "doubts": ["Some of these results are doubtful; see the notes after them."], "reacting_bonds": {"mechanism_searched": "A search for the cleavage of just this bond found no path from the whole etchant and surface. So this one asked only for one O–O bond's parting beside it, and the equation tells what followed.", "how_the_search_began": "end on", "bonds_to_break": ["O86–O87"], "pairs_that_the_search_drew_together": ["Si49–O86"]}, "outcome": "One saddle was found on the path.", "values": [{"quantity": "barrier", "definition": "The energy of the saddle less that of the adsorbed complex. The path itself starts 0.07 eV above the latter, and no barrier between those two was calculated.", "eV": {"r²SCAN+rVV10": 0.75, "CCSD(T) on a cluster": null, "HSE06-D3(BJ)": 1.17, "rev-vdW-DF2": 0.62, "RPBE": 0.84, "ωB97M-V on a cluster": null}, "agreement": "The slab's 3 methods with dispersion span 0.55 eV, or 73% of r²SCAN+rVV10's value.", "zero_point_term_to_add_eV": {"r²SCAN+rVV10": -0.06}}, {"quantity": "saddle's energy from the gas", "definition": "The energy of the saddle less that of the reactants apart. It's negative where the saddle lies below the gas's level.", "eV": {"r²SCAN+rVV10": 0.33, "CCSD(T) on a cluster": null, "HSE06-D3(BJ)": 0.82, "rev-vdW-DF2": 0.25, "RPBE": 0.8, "ωB97M-V on a cluster": null}, "agreement": "The slab's 3 methods with dispersion agree on the sign, and span 0.57 eV, or 173% of r²SCAN+rVV10's value. RPBE, without dispersion, has the same sign as r²SCAN+rVV10.", "zero_point_term_to_add_eV": {"r²SCAN+rVV10": -0.01}}, {"quantity": "reverse barrier", "definition": "The energy of the saddle less that of the path's end.", "eV": {"r²SCAN+rVV10": 5.47, "CCSD(T) on a cluster": null, "HSE06-D3(BJ)": 5.8, "rev-vdW-DF2": 5.02, "RPBE": 5.01, "ωB97M-V on a cluster": null}, "agreement": "The slab's 3 methods with dispersion span 0.78 eV, or 14% of r²SCAN+rVV10's value.", "zero_point_term_to_add_eV": {"r²SCAN+rVV10": -0.06}}, {"quantity": "adsorption energy", "definition": "The energy of the adsorbed complex less that of the reactants apart. It's negative where the gas binds, before it reacts. Only places near the reacting sites were searched.", "eV": {"r²SCAN+rVV10": -0.42, "CCSD(T) on a cluster": -0.35, "HSE06-D3(BJ)": -0.35, "rev-vdW-DF2": -0.37, "RPBE": -0.04, "ωB97M-V on a cluster": -0.35}, "agreement": "The slab's 3 methods with dispersion agree on the sign, and span 0.07 eV, or 17% of r²SCAN+rVV10's value. RPBE, without dispersion, has the same sign as r²SCAN+rVV10.", "zero_point_term_to_add_eV": {"r²SCAN+rVV10": 0.05}}, {"quantity": "reaction energy", "definition": "The energy of the path's end less that of the reactants apart. It's negative where the step releases energy. The product is the minimum in which this path ends, and may not be the lowest.", "eV": {"r²SCAN+rVV10": -5.14, "CCSD(T) on a cluster": -5.28, "HSE06-D3(BJ)": -4.99, "rev-vdW-DF2": -4.77, "RPBE": -4.21, "ωB97M-V on a cluster": -5.27}, "agreement": "The slab's 3 methods with dispersion agree on the sign, and span 0.37 eV, or 7% of r²SCAN+rVV10's value. RPBE, without dispersion, has the same sign as r²SCAN+rVV10.", "zero_point_term_to_add_eV": {"r²SCAN+rVV10": 0.05}}], "rate_constants": {"about": "log₁₀ of rates in s⁻¹ over one saddle at one site, by harmonic transition-state theory. Each takes its method's energies, and r²SCAN+rVV10's quantum vibrations of the atoms that the zero-point terms cover, with those under 50 cm⁻¹ raised to that. The spread is that of the methods with dispersion. It isn't the whole error, since tunnelling, other paths, anharmonic motion and the other atoms' entropy are left out. None is given where a barrier is too low for the theory, or from a molecule that the method binds by under 3kT. They haven't been checked against measurements, and aren't rates of growth or etching.", "tables": [{"of": "From the gas over the saddle. It's for a free site and an ideal gas at 1 Torr, and holds while adsorbed molecules mostly desorb again. None is given where they would mostly fill the site.", "rates": [{"celsius": 25, "log10_per_second": {"r²SCAN+rVV10": -3.4, "HSE06-D3(BJ)": -11.7, "rev-vdW-DF2": -2.2, "RPBE": -11.4}, "spread_in_decades": 9.5}, {"celsius": 250, "log10_per_second": {"r²SCAN+rVV10": -0.9, "HSE06-D3(BJ)": -5.6, "rev-vdW-DF2": -0.2, "RPBE": -5.4}, "spread_in_decades": 5.4}, {"celsius": 600, "log10_per_second": {"r²SCAN+rVV10": 0.7, "HSE06-D3(BJ)": -2.2, "rev-vdW-DF2": 1.1, "RPBE": -2.0}, "spread_in_decades": 3.3}]}, {"of": "From the adsorbed complex over the saddle. The molecule can desorb instead, so this doesn't rank gases by how readily they react.", "rates": [{"celsius": 25, "log10_per_second": {"r²SCAN+rVV10": 0.7, "HSE06-D3(BJ)": -6.5, "rev-vdW-DF2": 2.8, "RPBE": null}, "spread_in_decades": 9.3}, {"celsius": 250, "log10_per_second": {"r²SCAN+rVV10": 5.8, "HSE06-D3(BJ)": 1.7, "rev-vdW-DF2": 7.0, "RPBE": null}, "spread_in_decades": 5.3}, {"celsius": 600, "log10_per_second": {"r²SCAN+rVV10": 8.5, "HSE06-D3(BJ)": 6.1, "rev-vdW-DF2": 9.2, "RPBE": null}, "spread_in_decades": 3.1}]}, {"of": "Backwards from the path's end over the saddle.", "rates": [{"celsius": 25, "log10_per_second": {"r²SCAN+rVV10": -79.1, "HSE06-D3(BJ)": -84.7, "rev-vdW-DF2": -71.4, "RPBE": -71.3}, "spread_in_decades": 13.3}, {"celsius": 250, "log10_per_second": {"r²SCAN+rVV10": -39.7, "HSE06-D3(BJ)": -42.9, "rev-vdW-DF2": -35.3, "RPBE": -35.3}, "spread_in_decades": 7.6}, {"celsius": 600, "log10_per_second": {"r²SCAN+rVV10": -18.7, "HSE06-D3(BJ)": -20.7, "rev-vdW-DF2": -16.1, "RPBE": -16.1}, "spread_in_decades": 4.6}]}]}, "notes": ["CCSD(T) on a cluster gave no energy for the saddle. A closed shell or a doublet on the cluster can't stand for the slab's spin.", "ωB97M-V on a cluster gave no energy for the saddle. A closed shell or a doublet on the cluster can't stand for the slab's spin."], "states": {"about": "All of these are r²SCAN+rVV10's, unless a key names another method. An atom's number is its place in the cell, and a bonded neighbour is any atom within about 1.3 times the sum of the covalent radii, which at a saddle can be a mere contact. Energies count from the surface before the step, with any arriving gas far away. An imaginary wavenumber is from DFT's curvature along a direction that the optimiser's model gave, so its size is roughly a lower limit. Stiff vibrations are the harmonic ones above 1300 cm⁻¹, of the atoms around the reacting bonds alone. An atom's moment is that within its Voronoi cell. A slab's gap and edges are those of the whole thin slab at its k-points, surface states and underside included, so they aren't the material's own. Those points omit Γ, so they can overstate even the slab's gap, and serve only to compare states. Where a molecule has no bound empty level, its LUMO is a state of its box. The dipole is the whole cell's, and is positive where its positive end is on top. Bader's charges are left out where their basins were doubtful, and on a slab with covalent bonds between like atoms, where their signs can mislead. Hirshfeld's are on another scale, and are usually several times smaller. ", "in_order": [{"state": "the surface before the step", "is": "a minimum", "stiff_vibrations_per_cm": [2144, 2148, 3749], "bonded_neighbours_Å": {"Si49": "O84 1.66, Si58 2.35, Si56 2.35, Si46 2.35"}, "hirshfeld_charges_e": {"Si49": 0.16}, "gap_eV": {"r²SCAN+rVV10": 2.07, "HSE06-D3(BJ)": 2.51}, "band_edges_from_the_vacuum_eV": {"r²SCAN+rVV10": {"highest_filled": -5.38, "lowest_empty": -3.31}, "HSE06-D3(BJ)": {"highest_filled": -5.63, "lowest_empty": -3.12}}, "dipole_e_Å": -0.05}, {"state": "the arriving gas", "is": "a molecule of H₂O₂", "lengths_Å": {"O86–O87": 1.45}, "stiff_vibrations_per_cm": [1326, 1430, 3721, 3733], "bonded_neighbours_Å": {"O86": "H88 0.97, O87 1.45", "O87": "H89 0.97, O86 1.45"}, "hirshfeld_charges_e": {"O86": -0.16, "O87": -0.16}, "homo_lumo_gap_eV": {"r²SCAN+rVV10": 5.91, "HSE06-D3(BJ)": 7.35}}, {"state": "the adsorbed complex", "is": "a minimum off the path, the lowest that was found with the gas whole, which may lie at another site", "energy_eV": -0.42, "lengths_Å": {"O86–O87": 1.46, "H88–O84": 1.93, "O87–H85": 2.11}, "stiff_vibrations_per_cm": [1326, 1498, 2143, 2146, 3544, 3654, 3713], "bonded_neighbours_Å": {"O84": "H85 0.97, Si49 1.67", "H85": "O84 0.97", "O86": "H88 0.98, O87 1.46", "O87": "H89 0.97, O86 1.46", "H88": "O86 0.98"}, "hirshfeld_charges_e": {"O84": -0.27, "H85": 0.13, "O86": -0.15, "O87": -0.12, "H88": 0.12}, "gap_eV": {"r²SCAN+rVV10": 2.07, "HSE06-D3(BJ)": 2.51}, "dipole_e_Å": -0.02}, {"state": "the path's start", "is": "a minimum", "energy_eV": -0.35, "lengths_Å": {"O86–O87": 1.45, "Si49–O86": 3.34}}, {"state": "the saddle", "is": "a saddle", "energy_eV": 0.33, "lengths_Å": {"O86–O87": 1.82, "Si49–O86": 1.84}, "imaginary_wavenumber_per_cm": 417, "stiff_vibrations_per_cm": [2130, 2132, 3710, 3718, 3773], "bonded_neighbours_Å": {"Si49": "O84 1.66, O86 1.84, Si58 2.35, Si46 2.49, Si56 2.52", "O86": "H88 0.97, Si49 1.84", "O87": "H89 0.97"}, "hirshfeld_charges_e": {"Si49": 0.21, "O86": -0.12, "O87": -0.24}, "moments_muB": {"cell": 0.0, "O87": 0.39, "Si56": -0.12}, "gap_eV": {"r²SCAN+rVV10": 0.94, "HSE06-D3(BJ)": 1.33}, "dipole_e_Å": -0.35}, {"state": "the path's end", "is": "a minimum", "energy_eV": -5.14, "lengths_Å": {"O86–O87": 3.07, "Si49–O86": 1.63}, "stiff_vibrations_per_cm": [1656, 2174, 2182, 3643, 3753, 3831], "bonded_neighbours_Å": {"Si49": "O86 1.63, O84 1.65, Si58 2.32, Si46 2.39", "O86": "Si49 1.63, Si56 1.64", "O87": "H88 0.96, H89 0.96"}, "hirshfeld_charges_e": {"Si49": 0.3, "O86": -0.29, "O87": -0.31}, "gap_eV": {"r²SCAN+rVV10": 2.04, "HSE06-D3(BJ)": 2.48}, "dipole_e_Å": -0.44, "other_bonds_since_the_reactants": "Si56–O86 and O87–H88 formed, and Si49–Si56 and O86–H88 parted"}]}, "structures": {"about": "Positions in Å of the reacting groups and the atoms that hold them, with the vacuum along +z. The minima and saddles are r²SCAN+rVV10's. The slab is periodic in its plane, so two bonded atoms may be printed a cell apart.", "the path's start": "Si46 5.76 2.74 12.96; Si49 5.77 4.10 14.90; Si56 3.84 5.43 14.90; Si58 7.70 5.44 14.86; O84 5.77 3.09 16.24; O86 5.72 5.70 17.83; O87 6.73 4.75 18.28; H88 6.29 6.36 17.41; H89 6.45 3.99 17.73", "the saddle": "Si46 5.73 2.83 13.06; Si49 5.84 4.13 15.19; Si56 3.74 5.48 14.86; Si58 7.76 5.46 14.88; O84 5.95 2.80 16.17; O86 5.27 4.99 16.71; O87 6.25 4.82 18.23; H88 5.49 5.93 16.73; H89 6.25 3.85 18.14", "the path's end": "Si46 5.76 2.75 13.02; Si49 6.06 3.95 15.05; Si56 3.53 5.63 14.99; Si58 7.80 5.47 14.87; O84 6.28 2.86 16.27; O86 4.82 4.84 15.63; O87 6.30 5.08 18.31; H88 5.56 5.35 17.75; H89 6.40 4.15 18.10"}, "notes_on_the_results": {"doubts": ["By the path's end, Si49–Si56 and O86–H88 parted too. The search didn't ask for that, and the energies include it.", "The single point of the saddle has a force of 0.58 eV/Å, where the run that made its structure had 0.03."]}, "run_times": ["relaxations with the learned potential PET-MAD and D3(BJ) (85 atoms): 46 s on 8 vCPUs (AMD EPYC).", "search for the step's paths with the learned potential PET-MAD and D3(BJ), 2 runs (89 atoms): 2,598 to 5,959 s each on 16 vCPUs (AMD EPYC).", "starts for a second search with the learned potential PET-MAD and D3(BJ), 2 runs (89 atoms): 134 to 314 s each on 8 vCPUs (AMD EPYC, Intel Xeon).", "searches for saddles and their ends with a learned potential, and not DFT, 2 runs (89 atoms): 213 to 236 s each on one shared H100.", "search for the lowest product with the learned potential PET-MAD and D3(BJ) (89 atoms): 444 s on 16 vCPUs (AMD EPYC).", "single points of a molecule or a capped cluster in HSE06-D3(BJ), ωB97M-V, r²SCAN+rVV10, in a triple-zeta basis, in PySCF, 4 runs (4 to 25 atoms): 19 to 360 s each on 8 vCPUs (AMD EPYC, Intel Xeon).", "CCSD(T) of a molecule or a capped cluster in a triple-zeta basis, with MP2 in a quadruple-zeta one, in PySCF, 3 runs (21 to 25 atoms): 346 to 1,753 s each on 16 vCPUs (AMD EPYC).", "CCSD(T) of a molecule or a capped cluster in a triple-zeta basis, with MP2 in a quadruple-zeta one, in PySCF (4 atoms): 10 s on 8 vCPUs (AMD EPYC).", "search for open lines to the bond with the learned potential PET-MAD and D3(BJ) (89 atoms): 727 s on 16 vCPUs (AMD EPYC).", "search for an intact product with the learned potential PET-MAD and D3(BJ) (89 atoms): 621 s on 16 vCPUs (AMD EPYC)."]}